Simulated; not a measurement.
{"formula": "RbTl2RuF8", "space_group": "P2/m", "property": "orbital make-up of the electronic states", "method": {"name": "r²SCAN, with Löwdin's projections of the states", "program": "our DFT code", "known_error": "In our tests on 61 crystals, our DFT code and VASP agreed within 0.05 eV on a centre and 1 point on a share nine times in ten, but another choice of orbitals often changes a share by 10 to 60% of itself, and typically moves a centre by 0.1 eV, or by 0.3 for an early metal's d and 0.7 for a metal's p."}, "notes": ["Our DFT code projects the states on free atoms' orbitals, made orthogonal by Löwdin's method, and our own script averages over energy, so counts and shares are approximate.", "A shell's centre is the mean energy of the middle 80% of its filled states, over all its element's atoms, and its marks are the means around their 10% and 90% points. Its count includes its share of the bonds, so a formally empty shell has one too.", "What a shell has below the lowest energy that is counted, as in the 2s bands of N, O and F, is left out, so its count can be short.", "Energies are from the valence-band top, and states are counted down to −12 eV, or −17 for Rb 4p and Tl 6s. A shell may have gaps between its marks, so its centre is a mean and needn't be a level. Weight in a distant band can pull a mark far out, and the centre too.", "The shares of the highest filled and the lowest empty state are means over any states that are degenerate with them. Those within 0.3 eV can differ, since a flatter band nearby can outweigh that state.", "The rest of the states lies in shells that aren't named, such as most elements' outer s, or in no orbital, as between the atoms. Most metals' empty p shells aren't projected on, so their neighbours' counts and shares take in part of that weight.", "These states are calculated without spin–orbit coupling, which would split Rb 4p and Tl 6p.", "The remaining notes are on the crystal's structure and ground state.", "The magnetic orders were compared without spin–orbit coupling, which is strong on Ru, and can change which is lowest.", "r²SCAN can choose the wrong magnetic order, or give one to a crystal that really has none."], "caution": "The crystal's structure or ground state is in some doubt; see the notes after the results.", "structure": {"cell": {"a": 4.713, "b": 8.047, "c": 6.44, "beta": 96.2}, "sites": [["Rb", "1a", 0, 0, 0], ["Tl", "2l", 0.5, 0.2401, 0.5], ["Ru", "1b", 0, 0.5, 0], ["F", "2m", 0.4836, 0, 0.7283], ["F", "2n", 0.352, 0.5, 0.1617], ["F", "4o", 0.1119, 0.3317, 0.8232]], "relaxed_in": "r²SCAN", "starting_structure": "a calculated one from the Alexandria database"}, "values": {"filled_shells": {"Rb 4p": {"electrons_per_atom": 6.0, "centre_eV": -8.6, "lower_mark_eV": -8.8, "upper_mark_eV": -8.4}, "Tl 6s": {"electrons_per_atom": 1.8, "centre_eV": -2.42, "lower_mark_eV": -4.7, "upper_mark_eV": -0.2}, "Tl 6p": {"electrons_per_atom": 0.4, "centre_eV": -2.56, "lower_mark_eV": -6.2, "upper_mark_eV": -0.3}, "Ru 4d": {"electrons_per_atom": 5.2, "centre_eV": -5.52, "lower_mark_eV": -7.5, "upper_mark_eV": -1.6}, "F 2p": {"electrons_per_atom": 5.5, "centre_eV": -3.85, "lower_mark_eV": -6.6, "upper_mark_eV": -1.6}}, "shares_within_0.3_eV_of_the_valence_band_top_percent": {"F 2p": 45, "Tl 6s": 43, "Tl 6p": 6, "Ru 4d": 4, "the rest": 1}, "shares_within_0.3_eV_of_the_conduction_band_bottom_percent": {"Ru 4d": 65, "F 2p": 31, "Tl 6s": 2, "Tl 6p": 1, "the rest": 2}, "shares_of_the_highest_filled_state_percent": {"Tl 6s": 50, "F 2p": 45, "Tl 6p": 4, "the rest": 1}, "shares_of_the_lowest_empty_state_percent": {"Ru 4d": 69, "F 2p": 29, "the rest": 2}}, "ground_state": {"method": "r²SCAN", "program": "our DFT code", "energy_above_hull_meV_per_atom": 89, "magnetic_order": "antiferromagnetic"}, "notes_on_the_results": {"notes": ["The highest energy at which Rb 4p holds most of the states is −8.43 eV, and the next band begins 0.75 eV above that.", "The remaining notes are on the crystal's structure and ground state.", "Without a U, the gap in r²SCAN of a compound with moments on an open d shell can be several times too narrow."]}, "run_times": {"this_property": ["Our DFT code, r²SCAN single point with density of states (24 atoms, 54 k-points, 432-point k-mesh for the density of states, spin-polarised): 99 s on 16 vCPUs (Intel Xeon)."]}}